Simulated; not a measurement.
{"formula": "Hf5TaC6", "space_group": "C2/m", "property": "dilute substitutional solute", "of": {"solute": "Sn"}, "method": {"name": "r²SCAN supercell, relaxed in a fixed cell and corrected for its strain", "program": "dft", "known_error": "In pure non-magnetic metals, plain r²SCAN missed 22 measured heats of solution by 0.13 eV on average and up to 0.5, 32 changes of volume by 0.6 Å³ and up to 3.8, with transition metals' the worst, and 18 bindings with a vacancy by 0.07 eV and up to 0.2, and all three heats at saturation were 0.3 to 0.7 eV too high; no compound was checked."}, "notes": ["One atom of Sn took the place of one of Ta or Hf or C in a supercell of 72 atoms that repeats every 9.8 Å, and the atoms were relaxed in the fixed cell. Each of six unlike sites was calculated.", "An element's sites are numbered in the order in which the structure lists them.", "The values leave out spin–orbit coupling."], "structure": {"cell": {"a": 5.642, "b": 9.77, "c": 5.64, "beta": 109.48}, "sites": [["Hf", "2a", 0, 0, 0], ["Hf", "4g", 0, 0.333, 0], ["Hf", "4h", 0, 0.1665, 0.5], ["Ta", "2d", 0, 0.5, 0.5], ["C", "4i", 0.2545, 0, 0.7464], ["C", "8j", 0.2459, 0.3361, 0.7461]], "relaxed_in": "r²SCAN", "starting_structure": "a calculated one from the Alexandria database"}, "values": {"replaces": "Ta", "heat_of_solution_from_its_element_eV": 3.95, "chemical_potential_of_the_replaced_atom_for_that_heat_from_its_element_eV": -1.74, "heat_of_solution_at_saturation_eV": 3.95, "change_of_volume_Å3_per_solute_atom": 4.9}, "ground_state": {"method": "r²SCAN", "program": "dft", "energy_above_hull_meV_per_atom": 0, "magnetic_order": "none"}, "notes_on_the_results": {"notes": ["Its heat of solution on Ta is 3.95 eV, counted from grey Sn (space group Fd-3m). That is for the growth of the host that favours the solute most, with a chemical potential, counted from the element at 0 K, of −1.74 eV for Ta, in equilibrium with elemental C and solid HfC from the Materials Project. The heat would be 4.09 eV on Hf3, 4.11 eV on Hf2, 4.11 eV on Hf1, 6.13 eV on C2 and 6.13 eV on C1, in the growth that favours each. So those differences needn't be site preferences. The Sn prefers the site of Ta to that of Hf3 by 0.18 eV where the host is grown poorest in Ta or C, and the site of Hf3 to that of Ta by 0.08 eV where it is poorest in Hf. None of the compounds of Sn that were calculated would form first in that growth, so the heat at saturation is the same. The higher the heat at saturation, the less dissolves. r²SCAN puts grey tin about 0.1 eV too low beside the metal, which raises a heat that is counted from it.", "With the Sn on Ta, relaxing moves the nearest atoms: 6 C by 0.07 Å outwards. The Sn stays on the site, and as nearest neighbours has 6 C at 2.34 Å. By the cell's stress and the host's bulk modulus, each atom of Sn would swell the crystal by 4.9 Å³, or 40% of a mean atom's volume. For the fixed cell's strain, 0.01 eV has been taken off its energy there. This state has no moments, and no run started with one on the solute.", "On Hf3 the Sn would change the volume by +1.7 Å³, and has 6 C at 2.33 Å. On Hf2 it would change the volume by +1.8 Å³, and has 6 C at 2.32 to 2.38 Å. On Hf1 it would change the volume by +1.8 Å³, and has 6 C at 2.32 to 2.38 Å. On C2 it would change the volume by +19.8 Å³, and has 5 Hf at 2.55 Å and 1 Ta at 2.54 Å.", "No site between the atoms was calculated. Each cell was relaxed again after the Sn had been pushed 0.3 Å off its place, so that no symmetry could hold it. That gained no more than 0.02 eV. A lower form may still have been missed. Zero-point motion and the entropy of vibrations are left out."]}, "run_times": {"this_property": ["Choice of a supercell: 3 s on 16 vCPUs (AMD EPYC).", "r²SCAN single point (12 atoms, 1,080 k-points): 3.1 min on 4 vCPUs (AMD EPYC 7R43).", "r²SCAN single point, 2 runs (12 atoms, 1,080 k-points): 47 to 68 s each on 4 vCPUs (Intel Xeon 6975P-C).", "r²SCAN single point, 12 runs (72 atoms): from 45 s (3×3×3 k-mesh, spin-polarised) to 11 min (180 k-points) on 16 vCPUs, summing to 40 min.", "r²SCAN relaxation in a fixed cell, 18 runs (72 atoms, 3×3×3 k-mesh): from 28 s (4 steps) to 2.6 min (5 steps) on 16 vCPUs, summing to 27 min.", "Together these used 18 vCPU-hours.", "Its runs, timed or not, include those on the perfect crystal, but not any shared ones behind its elements' energies and its competing phases."]}}